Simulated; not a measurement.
{"step": "NH2NH* → NH2* + NH*", "face": "W(110)", "about": "Part of a network of reactions for the thermal atomic layer deposition of W on itself. The slab was cut from the crystal at rev-vdW-DF2's lattice (a = 3.172 Å), and is 6.7 Å thick, with its lowest 50% of atoms held. In rev-vdW-DF2's tests of this slab with Cl, CO and an adatom, a finer k-mesh than the energies' moved an energy of adsorption by up to 0.04 eV (2.1%), a wider cell (where the site was the same) by 0.010 eV (0.5%), and more held layers by 0.02 eV (0.8%), where the percentages are of those energies' mean size.", "method": "Plane-wave PAW DFT in our DFT code. rev-vdW-DF2 made the structures and vibrations, from starts that learned potentials proposed, and r²SCAN+rVV10, optB88-vdW and RPBE are single points on those structures. optB88-vdW is close kin to rev-vdW-DF2, so their agreement shows little, and RPBE has no dispersion, so it binds large fragments too weakly. A star marks what is adsorbed. Each fragment is alone in its cell on a clean face, where a film that grows is crowded and rough. Energies are electronic, with no zero-point energy unless they say so. The slab is W64, with its lowest 32 atoms held, in a cell of 1.14 nm² by 22.5 Å, with a dipole correction. Its k-mesh is 3×3 for structures and 3×3 for energies, which are extrapolated from a Gaussian smearing of 0.2 eV. Each energy had a search for lower electronic states. rev-vdW-DF2's also tested for a magnet, and the other methods have spin only where it found one. Wavenumbers are with the slab held still, so by the reduced mass the stretch of a bond to one of its atoms is too low, by up to about half where that atom is much the lighter. Reactants and products are each at their lowest found, and apart, from runs that aren't among those timed here. Atoms count as bonded within 1.22 times the sum of their covalent radii plus 0.1 Å, and hollows of different stacking aren't told apart.", "search": "The learned potential PET-MAD began 18 scans and 40 guesses with the bonds half made, and refined the lowest, which it also tried at 24 other places. Another learned potential climbed from 32 copies of the lowest tops. DFT tried 2 of the lowest paths, and a lower one may exist. Moves between sites and conformers are taken to be faster than the step. One calculator jumped between all these structures, which is the likely cause of any warning on its trajectory's energy.", "known_errors": ["Against 15 barriers of small molecules on Ru, Rh, Ir and NiAl, derived from measurements (three are those of functionals that match molecular beams, one of them RPBE), the mean absolute error was 0.41 eV (46% of the mean size) in rev-vdW-DF2, 0.50 (55%) in r²SCAN+rVV10, 0.35 (39%) in optB88-vdW and 0.16 (18%) in RPBE. On average rev-vdW-DF2 put the 7 from the gas 0.56 eV (77%) too low, the 5 splittings on the surface 0.29 eV (31%) too low and the 3 recombinations 0.28 eV (22%) too high. In rev-vdW-DF2, 29 differences between them of over 0.2 eV (0.87 on average) were 58% off, and 86% had the right sign. So rev-vdW-DF2 missed our pass mark (0.2 eV and 25%, with differences under 50% off and 85% right in sign). RPBE met it. Trends between faces are barely tested. No measured case had a halogen, a precursor or a large ligand, or was on Mo or a silicide.", "A random 162 steps were searched again on PET-MAD alone, about three times as hard and from another seed. In rev-vdW-DF2 its top was over 0.1 eV lower (about 14% of a typical barrier) in 24, and that much higher in 11. Only 10 of the lower ones were converged saddles that lead to the products, and those were at most 0.5 eV lower.", "As a test of the program alone, VASP made r²SCAN+rVV10 single points on the same structures for 1099 steps of smaller fragments without spin. Its barriers differed from our DFT code's by a mean 0.004 eV (0.6% of their mean size), and by at most 0.03."], "outcome": "The top is a saddle that was converged on DFT's forces, with a negative curvature along its mode. DFT relaxations from its two sides gave the structures before and after it. Those could stop at 0.05 eV/Å, so either may be a shelf and no true minimum.", "top_above_the_reactants_eV": {"rev-vdW-DF2": 0.39, "r²SCAN+rVV10": 0.45, "optB88-vdW": 0.35, "RPBE": 0.38, "range": "0.10 eV, 25% of their mean size (0.10 eV without RPBE)"}, "reaction_energy_eV": {"rev-vdW-DF2": -2.41, "r²SCAN+rVV10": -2.59, "optB88-vdW": -2.43, "RPBE": -2.35, "range": "0.24 eV, 10% of their mean size (0.18 eV without RPBE)", "signs": "agree"}, "rates": {"about": "By transition-state theory, at kT/h over the highest in free energy of the top and the two sides, with no tunnelling, diffusion or count of equivalent paths. Where two fragments meet, a constant is per site, and is to be multiplied by both coverages. The adsorbate's atoms vibrate harmonically on a rigid slab, with imaginary modes and those under 50 cm⁻¹ raised to that, which understates the entropy of what is loosely bound.", "°C": [200, 300, 400], "forward": {"rev-vdW-DF2_zero_point_change_to_the_top_eV": -0.12, "rev-vdW-DF2_prefactor_over_the_top_at_300_°C_per_s": "1.8e+13", "log10_rate_constant_per_s": {"rev-vdW-DF2": [10.3, 10.9, 11.3], "r²SCAN+rVV10": [9.6, 10.3, 10.8], "optB88-vdW": [10.7, 11.2, 11.6], "RPBE": [10.3, 10.9, 11.4], "range": [1.1, 0.9, 0.8], "range_without_RPBE": [1.1, 0.9, 0.8]}}, "backward": {"rev-vdW-DF2_zero_point_change_to_the_top_eV": -0.02, "rev-vdW-DF2_prefactor_over_the_top_at_300_°C_per_s": "9.9e+12", "log10_rate_constant_per_s": {"rev-vdW-DF2": [-16.6, -11.4, -7.8], "r²SCAN+rVV10": [-19.2, -13.6, -9.6], "optB88-vdW": [-16.3, -11.2, -7.6], "RPBE": [-15.9, -10.8, -7.3], "range": [3.3, 2.8, 2.3], "range_without_RPBE": [2.9, 2.4, 2.0]}}}, "in_rev-vdW-DF2": {"apart": {"NH2NH*": "N to 2 W; N to 1 W", "NH2*": "N to 2 W", "NH*": "N to 3 W"}, "along_the_path": {"before": {"eV_against_the_top_on_the_structures_mesh": -0.39, "parting_N1–N3_Å": 1.46, "bonded": "N to 2 W; N to 1 W"}, "top": {"eV_against_the_top_on_the_structures_mesh": 0.0, "parting_N1–N3_Å": 1.87, "bonded": "N to 2 W; N to 1 W"}, "after": {"eV_against_the_top_on_the_structures_mesh": -2.15, "parting_N1–N3_Å": 3.63, "bonded": "N to 3 W; N to 1 W"}}, "at_the_top": {"bonds_to_the_slab_Å": {"N1–W(s)": [2.07, 2.11], "N3–W(s)": [2.17]}, "own_bonds_Å": {"N1–H2": 1.03, "N3–H4": 1.02, "N3–H5": 1.03}, "bader_charge_e": -0.79, "bader_charges_e": {"N1": -1.0, "H2": 0.38, "N3": -0.91, "H4": 0.37, "H5": 0.37}, "work_function_eV": {"clean": 5.02, "with_it": 4.3}, "d_band_centre_of_the_bonded_atoms_when_clean_eV": 0.0, "largest_move_of_a_slab_atom_Å": 0.12, "wavenumbers_cm-1": "526i 149 180 396 421 505 597 672 729 812 911 1464 3309 3349 3427", "structure_Å": "N1 0.00 0.00 1.59; H2 -0.05 0.49 2.50; N3 -0.20 -1.77 2.16; H4 0.64 -1.99 2.70; H5 -1.03 -1.75 2.77; W(s) 1.45 0.14 0.07; W(s) -1.35 0.23 0.05; W(s) -0.38 -2.46 0.11"}}, "run_times": ["a search for a fragment's poses with the learned potential PET-MAD (69 atoms): 136 s on 16 vCPUs (Intel Xeon).", "a search for a step's saddles with the learned potential PET-MAD (69 atoms): 534 s on 16 vCPUs (AMD EPYC).", "rev-vdW-DF2 search for a saddle and its ends in our DFT code, with the learned potential PET-MAD choosing the steps (69 atoms): 1,013 s on 16 vCPUs (AMD EPYC).", "rev-vdW-DF2 relaxation of a slab in our DFT code (64 atoms): 78 s on 16 vCPUs (Intel Xeon).", "rev-vdW-DF2 single point on a slab in our DFT code, with a search for lower electronic states, 3 runs (64 to 69 atoms): 35 to 337 s each on 16 vCPUs (AMD EPYC).", "r²SCAN+rVV10 single point on a slab in our DFT code, with a search for lower electronic states, 2 runs (64 to 69 atoms): 196 to 251 s each on 16 vCPUs (Intel Xeon).", "optB88-vdW single point on a slab in our DFT code, with a search for lower electronic states, 2 runs (64 to 69 atoms): 75 to 161 s each on 16 vCPUs (AMD EPYC, Intel Xeon).", "RPBE single point on a slab in our DFT code, with a search for lower electronic states, 2 runs (64 to 69 atoms): 36 to 47 s each on 16 vCPUs (AMD EPYC).", "searches for saddles and their ends with a learned potential, and not DFT (69 atoms): 13 s on one shared H100.", "rev-vdW-DF2 force constants of an adsorbate by finite differences in our DFT code (69 atoms): 662 s on 16 vCPUs (AMD EPYC)."]}